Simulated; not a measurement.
{"formula": "CsNpSn2Br8", "space_group": "P-1", "property": "relaxed structure and formation energy", "method": {"name": "r²SCAN+rVV10", "program": "dft", "known_error": "On compounds of Pa to Cm in our tests, with or without rVV10, it missed over 50 measured formation enthalpies by 0.07 to 0.08 eV per atom and 147 volumes by 2.2% on average."}, "notes": ["A learned potential took the relaxation's first steps, and DFT finished it. No distortion of lower symmetry was looked for, except any that an order of spins or orbitals brings, so the crystal may be unstable against one.", "The values with spin–orbit coupling rest on a further run, with no atom moved and the spins started along c. All the others leave it out. With Pa to Cm we haven't tested the coupling's effect on the formation energy against measurement, and it can differ much between functionals and between programs.", "The hull is built from a list of measured and predicted phases of these elements, in the same method. Most of those were relaxed by a learned potential and then loosely by DFT, which in a few left the potential's cell as it was.", "In our tests the cohesive energies of Th to Cm missed by up to 1 eV per atom.", "A label such as Br1 counts that element's sites, in the structure's order.", "Our list of phases has no other structure of this formula, so none was compared.", "A partly filled 5f shell has several states in r²SCAN, and a calculation can end in one that is up to 0.1 eV per atom above the lowest, with another gap and another ranking of the magnetic orders.", "The moments on neptunium are the spins alone, without the orbital moment, which opposes the spin and is usually as large or larger. The real moments on neptunium, and their order, may be quite different, or they may vanish.", "Neptunium has no stable isotope, so this crystal is radioactive.", "With spin–orbit coupling a gap in r²SCAN+rVV10 is usually too narrow, so it needn't be nearer the real one than the gap without.", "r²SCAN+rVV10 can choose the wrong magnetic order, or give one to a crystal that really has none."], "caution": "Some of these results are doubtful; see the notes after them.", "structure": {"cell": {"a": 6.697, "b": 6.872, "c": 9.863, "alpha": 80.19, "beta": 82.9, "gamma": 89.77}, "sites": [["Cs", "1a", 0, 0, 0], ["Np", "1b", 0, 0, 0.5], ["Sn", "2i", 0.5064, 0.5259, 0.2427], ["Br", "2i", 0.2525, 0.3566, 0.4794], ["Br", "2i", 0.2739, 0.8861, 0.2817], ["Br", "2i", 0.256, 0.8388, 0.7036], ["Br", "2i", 0.233, 0.4467, 0.0825]], "relaxed_in": "r²SCAN+rVV10", "before_relaxation": {"source": "a calculated one from the Alexandria database", "space_group": "P-1", "cell": {"a": 6.974, "b": 7.329, "c": 9.865, "alpha": 83.81, "beta": 86.07, "gamma": 87.07}, "sites": [["Cs", "1a", 0, 0, 0], ["Np", "1b", 0, 0, 0.5], ["Sn", "2i", 0.4809, 0.4844, 0.2512], ["Br", "2i", 0.2353, 0.3254, 0.4692], ["Br", "2i", 0.2498, 0.8415, 0.2952], ["Br", "2i", 0.2596, 0.8553, 0.7057], ["Br", "2i", 0.2607, 0.3985, 0.0546]]}}, "values": {"formation_energy_eV_per_atom": -1.346, "energy_above_hull_meV_per_atom": 91, "cohesive_energy_eV_per_atom": 3.39, "band_gap_eV": 1.83, "gap_is_direct": false, "least_direct_gap_eV": 1.87, "density_g_per_cm3": 4.66, "volume_Å3_per_atom": 36.98, "magnetic_order": "ferromagnetic", "kind_of_order_is_decided_in_this_method": false, "net_moment_μB_per_formula_unit": 4.0, "formation_energy_with_spin_orbit_eV_per_atom": -1.32, "band_gap_with_spin_orbit_eV": 1.58, "dimensions_of_bonding": 3, "is_polar": false, "nearest_neighbours_Å": {"Sn–Br": 2.68, "Np–Br": 2.86, "Cs–Br": 3.49}, "neighbours": {"Cs": "8 Br at 3.49 to 4.09 Å", "Np": "6 Br (2 at 2.86, 2 at 2.88 and 2 at 2.95 Å) [NpBr₆ octahedron, angles 83 to 97°]", "Sn": "5 Br (4 at 2.68 to 2.97 and 1 at 3.43 Å) [1 more Br at 3.55 Å]", "Br1": "1 Sn at 2.79 Å and 1 Np at 2.95 Å", "Br2 and Br3": "1 Np at 2.86 to 2.88 Å, 1 Sn at 2.97 Å and 1 Cs at 3.49 to 3.54 Å", "Br4": "2 Sn at 2.68 and 3.43 Å and 2 Cs at 3.70 and 4.09 Å"}, "lowest_mixture_of_other_formulas": [{"formula": "CsSn2Br5", "space_group": "I4/mcm", "share_of_atoms": 0.667, "formation_energy_eV_per_atom": -1.18, "structure_is_from": "the Materials Project"}, {"formula": "NpBr3", "space_group": "P6_3/m", "share_of_atoms": 0.333, "formation_energy_eV_per_atom": -1.952, "structure_is_from": "the Materials Project"}], "energy_above_that_mixture_meV_per_atom": 91}, "notes_on_the_results": {"notes": ["The lowest orders that were compared lie within 1 meV per magnetic atom of each other, so in this method the crystal would order only below about 10 K, if at all, unless other pairs of spins couple more strongly.", "The crystal's relaxation moved far from the starting structure.", "Through its 6 Br, Np shares corners with 6 Sn. Through its 5 Br, Sn shares an edge with 1 Sn, and corners with 3 Np. That count leaves out Cs.", "The formation energy is relative to bcc Cs, α-Np, grey Sn and solid Br₂.", "The magnetic order is undecided, since the lowest states are too close to rank with confidence.", "The band gap is indirect, from the zone-boundary point k = (0.5, 0, 0.5) to the zone-boundary point k = (0, 0, 0.5). Both edges of the gap belong to the majority spin. The least direct gap within one spin lies at the zone-boundary point k = (0.5, 0, 0). r²SCAN puts the filled 5f levels of neptunium too high and the empty ones too low, so the real gap may be much wider than r²SCAN's, as it was by 1.5 to 2 eV in our tests of three dioxides. Here k is in the reciprocal axes of the conventional cell."]}, "run_times": {"relaxation_and_ground_state": ["The learned potential PET-OMat, first guess at the structure, which DFT may not use (12 atoms): 12 s on 4 vCPUs (AMD EPYC).", "r²SCAN+rVV10 single point, 20 runs (spin-polarised): from 17 s (24 atoms, 9 k-points, light settings) to 73 s (24 atoms, 24 k-points, light settings) on 16 vCPUs, summing to 13 min.", "r²SCAN+rVV10 single point (12 atoms, 16 k-points, spin-polarised, light settings): 77 s on 4 vCPUs (Intel Xeon).", "r²SCAN+rVV10 relaxation, 5 runs (spin-polarised): from 3.3 min (12 atoms, 24 k-points, 2 steps) to 8.8 min (12 atoms, 24 k-points, 25 steps) on 16 vCPUs, summing to 26 min.", "r²SCAN+rVV10 single point with band energies, 3 runs (12 atoms, spin-polarised): from 91 s (18 k-points, bands at 19 k-points) to 3.1 min (96 k-points, bands at 75 k-points) on 16 vCPUs (Intel Xeon), summing to 7.0 min.", "r²SCAN+rVV10+SOC single point with band energies, 2 runs (12 atoms, 18 k-points): 10 min (bands at 19 k-points) and 21 min (with a search for the band edges over many further k-points) on 16 vCPUs.", "Together these used 21 vCPU-hours."]}}